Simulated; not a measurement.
{"formula": "BaGe(AsO4)2", "space_group": "C2/m", "property": "electronic permittivity and Born charges", "method": {"name": "HSE06 perturbation theory, with the ions held, on the structure from r²SCAN", "program": "dft", "known_error": "In our tests of HSE06 on 19 crystals without moments, the electronic permittivity was typically 2% from the measured one, and at worst 35% too low."}, "notes": ["The indices and the reflectance, at normal incidence, hold well below the gap and above the vibrations, and the polarisability is by Clausius and Mossotti's relation. A single permittivity is a mean over directions, and the single index and the reflectance follow from the mean electronic permittivity. The principal indices are listed lowest first, and the birefringence is their spread.", "Tensors have x along a and y in the plane of a and b, and a Born tensor is that of the atom at its site's listed position, with a row for each direction of the field. An element's sites are numbered in the structure's order.", "The structure's stability wasn't tested in HSE06.", "The remaining notes are on the crystal's structure and ground state.", "The gap in r²SCAN is typically 20 to 30% too narrow, by our tests."], "values": {"electronic_permittivity": 3.0, "refractive_index": 1.73, "principal_refractive_indices": [1.714, 1.736, 1.747], "birefringence": 0.033, "reflectance_below_the_gap": 0.072, "electronic_polarisability_Å3_per_formula_unit": 16.0, "electronic_permittivity_tensor": [[2.95, 0, -0.03], [0, 3.05, 0], [-0.03, 0, 3.0]], "born_charges_e": [{"site": "Ba", "mean": 2.75, "tensor": [[2.52, 0, 0.02], [0, 2.54, 0], [-0.4, 0, 3.2]]}, {"site": "Ge", "mean": 4.37, "tensor": [[4.55, 0, -1.1], [0, 4.78, 0], [0.78, 0, 3.79]]}, {"site": "As", "mean": 3.56, "tensor": [[3.49, 0, 0.35], [0, 3.86, 0], [-0.29, 0, 3.32]]}, {"site": "O1", "mean": -1.72, "tensor": [[-2.5, 0, -0.64], [0, -1.19, 0], [-0.61, 0, -1.46]]}, {"site": "O2", "mean": -1.64, "tensor": [[-1.63, 0, 0.29], [0, -1.38, 0], [0.39, 0, -1.92]]}, {"site": "O3", "mean": -1.88, "tensor": [[-1.44, -0.65, 0.27], [-0.66, -2.47, 0.41], [0.16, 0.37, -1.72]]}]}, "structure": {"cell": {"a": 8.107, "b": 5.324, "c": 7.814, "beta": 94.98}, "sites": [["Ba", "2a", 0, 0, 0], ["Ge", "2c", 0, 0, 0.5], ["As", "4i", 0.3712, 0, 0.6936], ["O", "4i", 0.2284, 0, 0.5246], ["O", "4i", 0.3149, 0, 0.8929], ["O", "8j", 0.0047, 0.2426, 0.3223]], "relaxed_in": "r²SCAN", "starting_structure": "a calculated one from the Materials Project"}, "ground_state": {"method": "r²SCAN", "program": "dft", "energy_above_hull_meV_per_atom": 0, "magnetic_order": "none"}, "run_times": {"this_property": ["HSE06 single point (12 atoms, 18 k-points): 6 s on 16 vCPUs (AMD EPYC).", "HSE06 DFPT permittivity and Born charges with their ground state (12 atoms, 18 k-points, further k-points of its own for the field's response): 18 s on 16 vCPUs (AMD EPYC).", "Together these used 6.4 vCPU-minutes."]}}